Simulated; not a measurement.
{"formula": "Hf2TiS6", "space_group": "C2/m", "property": "point defect", "of": {"defect": "Hf on Ti's site"}, "method": {"name": "HSE06 supercell at one k-point, with the atoms held where r²SCAN+rVV10 left them after a search in PBEsol, and corrected for its size", "program": "VASP 6.6.1, with our DFT code for the band gap and the permittivities, and pydefect 0.10.1 for the correction"}, "notes": ["Charges from +2 to −2 were calculated, in a supercell of 54 atoms whose images lie 10.7 Å apart. There, at one mean-value k-point, away from Γ, VASP relaxed 16 defect structures with PBEsol, and then, with r²SCAN+rVV10, the best at each charge that the defect held. A relaxation stops, often at its first step in the second functional, once it is predicted to gain under 4 meV more in the first or 8 meV in the second, and that gain is counted. One that runs out of steps may have up to 50 meV left. The size correction (after Kumagai and Oba) uses a static permittivity of 6 to over 200 by axis.", "Where Hf has a partly filled d or f shell, its levels are less sure, since its structures and spins come from semilocal functionals, and a hybrid too can misplace such a shell.", "An electron that might trap itself beside it wasn't sought. Only the nearest neighbours are listed, so longer bonds may be left out."], "caution": "The crystal's structure or ground state is in some doubt; see the notes after the results.", "values": {"host_band_gap_eV": 1.31, "stable_charges": [0], "transition_levels": []}, "structure": {"cell": {"a": 13.21, "b": 3.564, "c": 8.495, "beta": 105.65}, "sites": [["Hf", "4i", 0.3342, 0, 0.6719], ["Ti", "2a", 0, 0, 0], ["S", "4i", 0.0262, 0, 0.2949], ["S", "4i", 0.306, 0, 0.3623], ["S", "4i", 0.3689, 0, 0.9778]], "relaxed_in": "r²SCAN+rVV10", "starting_structure": "a calculated one from the Alexandria database"}, "ground_state": {"method": "r²SCAN+rVV10", "program": "our DFT code", "energy_above_hull_meV_per_atom": 14, "magnetic_order": "none"}, "notes_on_the_results": {"notes": ["VASP then ran HSE06 on one of the defect's structures and on the perfect cell, with the atoms held. Those are the states that were stable in r²SCAN or might become so, with any other spin that lay lowest in PBEsol but that neither of the two could hold, and the hybrid hasn't tested any other charge. The valence-band top is the perfect cell's highest level, moved by r²SCAN's step from its k-point to the true top, and the gap of 1.3 eV is HSE06's by our DFT code. These values leave out spin–orbit coupling, which hardly changes the ground state's gap.", "The defect is neutral at every Fermi level, with no level found in the gap. No positive state was found to be stable in the gap. No negative state was found to be stable in the gap.", "Counting from the valence-band top, the study from r²SCAN+rVV10's energies, in the same gap, has no level in the gap.", "At a charge of 0, it has 6 S at 2.52 to 2.55 Å, where Ti had 6 S at 2.45 Å.", "The remaining notes are on the crystal's structure and ground state.", "At its size, the gap in r²SCAN+rVV10 is typically 20 to 40% too narrow, by our tests, and can be under half the real one."], "on_the_method": {"known_error": "This sort of defect wasn't checked systematically, but donors' levels deeper than 0.1 eV were 0.3 eV from measured ones on average, and anion vacancies' 0.5 eV."}}, "run_times": {"this_property": ["Our DFT code, r²SCAN single point, 2 runs (9 atoms): 7 s (60 k-points) and 16 s (225 k-points) on 4 vCPUs (AMD EPYC).", "Our DFT code, r²SCAN single point with band energies (9 atoms, 120 k-points, bands at 206 k-points): 10 s on 16 vCPUs (AMD EPYC).", "Our DFT code, r²SCAN single point with band energies (9 atoms, 120 k-points, bands at 52 k-points): 15 s on 4 vCPUs (AMD EPYC).", "Our DFT code, HSE06 single point with band energies (9 atoms, 96 k-points, bands at 8 k-points): 60 min on 16 vCPUs (AMD EPYC).", "Our DFT code, r²SCAN single point with band energies (9 atoms, 135 k-points, bands at 4 k-points): 9 s on 4 vCPUs (AMD EPYC).", "Our DFT code, r²SCAN DFPT Γ-point phonons, permittivity and Born charges with their ground state (9 atoms, 225 k-points, further k-points of its own for the field's response): 67 s on 16 vCPUs (AMD EPYC).", "Our DFT code, r²SCAN DFPT Γ-point phonons with their ground state (9 atoms, 960 k-points): 1.7 min on 16 vCPUs (AMD EPYC).", "pydefect, finite-size charge corrections, 15 runs: 2 to 5 s each on 4 vCPUs (Intel Xeon), summing to 47 s.", "Its runs, timed or not, include those on the perfect crystal, and the semilocal search for the defect's structures."]}}